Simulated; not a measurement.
{"formula": "Sr4BiSe2", "space_group": "Cmcm", "property": "Bader charges", "method": {"name": "r²SCAN+rVV10, with Bader's analysis of the density", "program": "our DFT code", "known_error": "In our tests on over 100 crystals, our DFT code's and VASP's mean charges of an element differed by 0.01 e in the median, and by about 0.3 e at most, in perchlorates, where our DFT code's match a calculation with all the electrons."}, "notes": ["Sites are numbered by element in the order of the structure's list, and are given only where an element's atoms differ by 0.05 e or more.", "A Bader charge is not an oxidation state: in a salt it's usually smaller, and in an alloy it also counts how the atoms share the space.", "Our own script averages the atoms' charges, and gives any maximum of the density on a bond between two like atoms of a non-metal or metalloid to those atoms.", "The values leave out spin–orbit coupling.", "The remaining notes are on the crystal's structure and ground state.", "Without spin–orbit coupling, the gap in r²SCAN+rVV10 of a compound of Pb, Bi or Po can be far wider than the real one, as it is in PbTe and Bi₂Te₃.", "r²SCAN+rVV10 can choose the wrong magnetic order, or give one to a crystal that really has none."], "caution": "The crystal's structure or ground state is in some doubt; see the notes after the results.", "structure": {"cell": {"a": 4.563, "b": 14.483, "c": 14.934}, "sites": [["Sr", "4a", 0, 0, 0], ["Sr", "4c", 0, 0.4414, 0.25], ["Sr", "8f", 0, 0.2691, 0.6237], ["Bi", "4c", 0, 0.1114, 0.25], ["Se", "8f", 0, 0.3664, 0.0559]], "relaxed_in": "r²SCAN+rVV10", "starting_structure": "a calculated one from the Alexandria database"}, "values": {"mean_charges_e": {"Sr": 1.37, "Bi": -2.04, "Se": -1.56}, "charges_of_unlike_sites_e": {"Sr1": 1.49, "Sr2": 1.32, "Sr3": 1.34}, "mean_basin_volumes_Å3": {"Sr": 22.6, "Bi": 63.7, "Se": 42.8}, "electrons_outside_the_atoms_per_formula_unit": 0.33}, "ground_state": {"method": "r²SCAN+rVV10", "program": "our DFT code", "energy_above_hull_meV_per_atom": 66, "magnetic_order": "antiferromagnetic"}, "notes_on_the_results": {"notes": ["The density has maxima away from the nuclei, whose 0.33 electrons per formula unit belong to no atom.", "The basins leave out 3% of the cell, where the density is under 0.001 electrons per bohr³ or belongs to no atom.", "The remaining notes are on the crystal's structure and ground state.", "The ground state's band edges weren't searched for again with spin–orbit coupling, so its gap with that may be too wide."]}, "run_times": {"this_property": ["Our DFT code, r²SCAN+rVV10 single point with Bader charges (28 atoms, 96 k-points, spin-polarised): 4.8 min on 16 vCPUs (Intel Xeon)."]}}